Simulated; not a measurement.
{"formula": "OsS2", "space_group": "Pa-3", "property": "the gap and the moments in a hybrid functional", "method": {"name": "a hybrid functional, starting from the crystal as relaxed in r²SCAN", "program": "dft", "settings": {"hybrid": "PBE0"}, "run_in": "PBE0", "as_run": ["The DFT code calculated the crystal as relaxed in r²SCAN, with no atom moved, in PBE0, which has 25% exact exchange at every range, with the rest of exchange and correlation from PBE."], "in_general": "Bands and any moments are made self-consistent in the hybrid from the ground state's magnetic order, with atoms held and without spin–orbit coupling. The less a crystal screens, the more exact exchange it needs. In our tests against 125 nonmagnetic solids' measured gaps, HSE06 was mostly nearer where PBE0 gave under 5 eV, which averaged 0.5 too wide. PBE0 was nearer above. Beyond 6.5 eV both fell short. The DFT code gives the levels and the moments, and our own scripts find the band edges among them."}, "notes": ["The DFT code calculated the crystal as relaxed in r²SCAN, with no atom moved, in PBE0, which has 25% exact exchange at every range, with the rest of exchange and correlation from PBE."], "structure": {"cell": {"a": 5.638}, "sites": [["Os", "4a", 0, 0, 0], ["S", "8c", 0.385, 0.385, 0.385]], "relaxed_in": "r²SCAN", "starting_structure": "a measured one from the Crystallography Open Database"}, "values": {"band_gap_by_PBE0_in_eV": 1.43}, "notes_on_the_results": {"notes": ["Band gap (PBE0): 1.43 eV, indirect, from a point near k = (0.45, 0, 0) to Γ. The least direct gap is 1.80 eV, at Γ. r²SCAN's own gap is 0.15 eV, and its least direct gap is 0.44 eV. Here k is in the reciprocal axes of the conventional cell."]}, "run_times": {"this_calculation": ["PBE0 single point (12 atoms, 5×5×5 k-mesh): 45 s on 16 vCPUs (Intel Xeon).", "PBE0 single point with band energies, 2 runs (12 atoms, 5×5×5 k-mesh, bands at 3 k-points): 37 to 72 s each on 16 vCPUs.", "Together these used 41 vCPU-minutes."]}}